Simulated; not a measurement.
{"formula": "SrAg2F6", "space_group": "P2_1/m", "property": "electronic permittivity and Born charges", "method": {"name": "HSE06 perturbation theory, with the ions held, on the structure from r²SCAN, in its magnetic order", "program": "dft", "known_error": "In our tests of HSE06 on 15 magnetic insulators, beside four in which it gave no value or didn't finish, the electronic permittivity was typically 6% from the measured one, and no crystal's mean error was much over 10%, except in two compounds of Eu, whose values were 20 and 51% too high, but no tested crystal had a moment on a 4d or 5d metal."}, "notes": ["The indices and the reflectance, at normal incidence, hold well below the gap and above the vibrations, and the polarisability is by Clausius and Mossotti's relation. A single permittivity is a mean over directions, and the single index and the reflectance follow from the mean electronic permittivity. The principal indices are listed lowest first, and the birefringence is their spread.", "Tensors have x along a and y in the plane of a and b, and a Born tensor is that of the atom at its site's listed position, with a row for each direction of the field. An element's sites are numbered in the structure's order.", "The structure's stability wasn't tested in HSE06.", "The remaining notes are on the crystal's structure and ground state.", "r²SCAN can choose the wrong magnetic order, or give one to a crystal that really has none."], "caution": "Some of these results are doubtful; see the notes after them.", "values": {"electronic_permittivity": 2.87, "refractive_index": 1.7, "principal_refractive_indices": [1.52, 1.698, 1.852], "birefringence": 0.331, "reflectance_below_the_gap": 0.067, "electronic_polarisability_Å3_per_formula_unit": 12.2, "electronic_permittivity_tensor": [[2.93, 0, 0.56], [0, 2.88, 0], [0.56, 0, 2.81]], "born_charges_e": [{"site": "Ag", "mean": 2.31, "tensor": [[2.37, 0.08, 0.57], [0.18, 2.35, 0.61], [0.64, 0.14, 2.2]]}, {"site": "Sr", "mean": 2.58, "tensor": [[2.4, 0, 0.28], [0, 2.49, 0], [0, 0, 2.84]]}, {"site": "F1", "mean": -1.27, "tensor": [[-0.91, 0, 0.16], [0, -1.77, 0], [0.1, 0, -1.12]]}, {"site": "F2", "mean": -1.26, "tensor": [[-1.31, 0, 0.09], [0, -1.17, 0], [0.05, 0, -1.31]]}, {"site": "F3", "mean": -1.17, "tensor": [[-1.09, 0.1, -0.38], [0.14, -1.28, 0.21], [-0.34, 0.06, -1.14]]}, {"site": "F4", "mean": -1.16, "tensor": [[-1.37, 0.01, -0.46], [0.1, -0.84, 0.19], [-0.37, 0.01, -1.26]]}]}, "structure": {"cell": {"a": 4.004, "b": 11.922, "c": 5.651, "beta": 98.4}, "sites": [["Ag", "4f", 0.2285, 0.0891, 0.2034], ["Sr", "2e", 0.7296, 0.25, 0.6839], ["F", "2e", 0.1778, 0.25, 0.3936], ["F", "2e", 0.2754, 0.25, 0.9208], ["F", "4f", 0.2196, 0.5781, 0.0529], ["F", "4f", 0.313, 0.5839, 0.5793]], "relaxed_in": "r²SCAN", "starting_structure": "a calculated one from the Alexandria database"}, "ground_state": {"method": "r²SCAN", "program": "dft", "energy_above_hull_meV_per_atom": 66, "magnetic_order": "antiferromagnetic"}, "notes_on_the_results": {"notes": ["Where the gap without exact exchange is narrow or closed, as it is here, HSE06's electronic permittivity can be far off.", "The remaining notes are on the crystal's structure and ground state.", "The crystal's relaxation began in space group P-31m with 9 atoms in the primitive cell, and didn't keep that symmetry.", "Against the structure on which the magnetic orders were first compared, the lowest one's relaxation strains the crystal by up to 36.2% and shifts atoms by up to 1.29 Å.", "Without a U, the gap in r²SCAN of a compound with moments on an open d shell can be several times too narrow."]}, "run_times": {"this_property": ["HSE06 single point (18 atoms, 30 k-points, spin-polarised): 1.9 min on 16 vCPUs (Intel Xeon).", "HSE06 DFPT permittivity and Born charges with their ground state (18 atoms, 30 k-points, further k-points of its own for the field's response, spin-polarised): 11 min on 32 vCPUs (Intel Xeon).", "Together these used 6.5 vCPU-hours."]}}